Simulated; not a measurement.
{"formula": "GeTa2O6", "space_group": "Cc", "property": "point defect", "of": {"defect": "interstitial Ge"}, "method": {"name": "HSE06 supercell at one k-point, with the atoms held where r²SCAN left them after a search in PBEsol, and corrected for its size", "program": "VASP 6.6.1, with our DFT code for the band gap and the permittivities, and pydefect 0.10.1 for the correction"}, "notes": ["Charges from +4 to 0 were calculated, in a supercell of 72 atoms whose images lie 10.4 Å apart. There, at one mean-value k-point, away from Γ, VASP relaxed 19 defect structures with PBEsol, and then, with r²SCAN, the best at each charge that the defect held. A relaxation stops, often at its first step in the second functional, once it is predicted to gain under 4 meV more in the first or 8 meV in the second, and that gain is counted. One that runs out of steps may have up to 50 meV left. The size correction (after Kumagai and Oba) uses a static permittivity of 20 to 45 by axis.", "Only its likeliest places were calculated, so a lower one may have been missed. Only the nearest neighbours are listed, so longer bonds may be left out.", "In such a compound of Ta, HSE06's gap may be too wide as well as too narrow, and the levels' depths err with it.", "The remaining notes are on the crystal's structure and ground state.", "The gap in r²SCAN is typically 20 to 30% too narrow, by our tests."], "caution": "Some of these results are doubtful; see the notes after them.", "values": {"host_band_gap_eV": 3.3, "stable_charges": null, "transition_levels": [{"charges": "+4/+2", "above_valence_band_eV": 1.5, "below_conduction_band_eV": 1.8}, {"charges": "+2/0", "above_valence_band_eV": null, "below_conduction_band_eV": null}]}, "structure": {"cell": {"a": 16.9, "b": 4.856, "c": 5.547, "beta": 90.03}, "sites": [["Ge", "4a", 0, 0.1912, 0], ["Ta", "4a", 0.1637, 0.2474, 0.3718], ["Ta", "4a", 0.3268, 0.2544, 0.0341], ["O", "4a", 0.0618, 0.0775, 0.2991], ["O", "4a", 0.1348, 0.4578, 0.6354], ["O", "4a", 0.2103, 0.0627, 0.0495], ["O", "4a", 0.2738, 0.436, 0.3448], ["O", "4a", 0.3502, 0.044, 0.7607], ["O", "4a", 0.4235, 0.4244, 0.0804]], "relaxed_in": "r²SCAN", "starting_structure": "a guess, made by putting other elements into another crystal's structure, and relaxing or resizing it with learned potentials"}, "ground_state": {"method": "r²SCAN", "program": "our DFT code", "energy_above_hull_meV_per_atom": 18, "magnetic_order": "none"}, "notes_on_the_results": {"notes": ["VASP then ran HSE06 on four of the defect's structures and on the perfect cell, with the atoms held. Those are the states that were stable in r²SCAN or might become so, and the hybrid hasn't tested any other charge. The valence-band top is the perfect cell's highest level, moved by r²SCAN's step from its k-point to the true top, and the gap of 3.3 eV is HSE06's by our DFT code. These values leave out spin–orbit coupling, which narrows the ground state's gap by 0.05 eV.", "As the Fermi level rises through the gap, the defect's charge seems to go from +4 to +2, then 0. (+4/+2) lies 1.50 eV above the valence-band top and 1.80 eV below the conduction-band bottom. It takes more than one electron at once, but there the charge +3 lies 0.08 eV higher, so near that a negative U isn't shown. (+2/0) isn't settled: at a charge of +1, its electron might trap itself in so polar a crystal, and no distortion that would trap it was calculated. Whatever that state's energy, the charges +2 and 0 cross 3.13 eV above the valence-band top and 0.17 eV below the conduction-band bottom. The charge of 0 may not be stable at all, since the state at a charge of +1 may lie lower. No negative state was found to be stable in the gap.", "Counting from the valence-band top, the study from r²SCAN's energies, in the same gap, has (+4/+2) at 1.42 eV; (+2/0) unsettled at 3.00 eV.", "At a charge of +2, it has 3 O at 2.01 to 2.24 Å, and one Ge atom has moved 0.9 Å away from it. At a charge of 0, it has 3 O at 2.17 to 2.62 Å, 1 Ge at 2.57 Å and 1 Ta at 2.63 Å, and 3 Ge atoms have moved 0.6 to 0.7 Å off their sites. At a charge of +4, it has 3 O at 1.90 to 1.99 Å.", "No run was made at a negative charge, since the search stops where PBEsol shows no level of the defect's own for more electrons, so such a state isn't ruled out."], "on_the_method": {"known_error": "This sort of defect wasn't checked systematically, but donors' levels deeper than 0.1 eV were 0.3 eV from measured ones on average, and anion vacancies' 0.5 eV."}}, "run_times": {"this_property": ["Our DFT code, r²SCAN single point (18 atoms, 36 k-points): 17 s on 4 vCPUs (Intel Xeon).", "Our DFT code, HSE06 single point with band energies (18 atoms, 36 k-points, bands at 3 k-points): 93 s on 16 vCPUs (Intel Xeon).", "Our DFT code, r²SCAN single point with band energies (18 atoms, 100 k-points, bands at 4 k-points): 64 s on 4 vCPUs (Intel Xeon).", "Our DFT code, r²SCAN DFPT Γ-point phonons, permittivity and Born charges with their ground state (18 atoms, 72 k-points, further k-points of its own for the field's response): 71 s on 16 vCPUs (AMD EPYC).", "pydefect, finite-size charge corrections, 20 runs: 2 to 3 s each on 4 vCPUs, summing to 45 s.", "Its runs, timed or not, include those on the perfect crystal, and the semilocal search for the defect's structures."]}}